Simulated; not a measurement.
{"formula": "UBr2F2", "space_group": "C2/m", "property": "magnetic ground state among collinear orders", "method": {"name": "r²SCAN+rVV10", "program": "dft", "known_error": "On compounds of Ce, Yb and the actinides in our tests, it told rightly whether a magnet has a net moment or is an antiferromagnet in 29 of 41, and gave moments to 30 of 43 that have no magnetic order. Its competing phases and elements may have used any of our builds. Put on one zero, their energies agreed within 0.13 meV per atom in nine of ten, but about one magnetic run in fifty ended in another state."}, "notes": ["The moments are spins alone, and a site's is that within a sphere whose radius is about 0.4 of its atom's shortest bond.", "A label such as Br1 counts that element's sites, in the structure's order.", "The values with spin–orbit coupling rest on a further run, with no atom moved and the spins started along c. All the others leave it out. A small change in an actinide's spin doesn't show that the coupling matters little.", "A partly filled 5f shell has several states in r²SCAN, and a calculation can end in one that is up to 0.1 eV per atom above the lowest, with another gap and another ranking of the magnetic orders.", "The moments on uranium are the spins alone, without the orbital moment, which opposes the spin and is usually as large or larger. The real moments on uranium, and their order, may be quite different, or they may vanish.", "r²SCAN puts the filled 5f levels of uranium too high and the empty ones too low, so the real gap may be much wider than r²SCAN's, as it was by 1.5 to 2 eV in our tests of three dioxides.", "With spin–orbit coupling a gap in r²SCAN+rVV10 is usually too narrow, so it needn't be nearer the real one than the gap without."], "caution": "Some of these results are doubtful; see the notes after them.", "structure": {"cell": {"a": 10.444, "b": 7.148, "c": 7.014, "beta": 90.38}, "sites": [["U", "4i", 0.2053, 0, 0.427], ["Br", "4i", 0.0499, 0, 0.7552], ["Br", "4i", 0.3363, 0, 0.1023], ["F", "8j", 0.1608, 0.3076, 0.3986]], "relaxed_in": "r²SCAN+rVV10", "starting_structure": "a calculated one, made by putting other elements into a structure from the Materials Project or the Crystallography Open Database and relaxing it with the learned potential PET-OMat"}, "values": {"magnetic_order": "ferromagnetic", "kind_of_order_is_decided_in_this_method": false, "net_moment_μB_per_formula_unit": 2.0, "magnetisation_T": 0.18, "site_moments_μB": {"U": 1.73, "Br1": -0.03, "Br2": -0.05}, "with_spin_orbit": {"sizes_of_spin_moments_μB": {"U": 1.63}, "net_spin_moment_μB_per_formula_unit": 1.91}, "without_it_on_the_same_k_points": {"sizes_of_spin_moments_μB": {"U": 1.73}, "net_spin_moment_μB_per_formula_unit": 2.0}, "list_of_orders": [{"order": "spins opposed in none of the U–U pairs at 3.83 Å and all at 7.01 Å", "energy_meV_per_magnetic_atom": -0.2}, {"order": "parallel spins", "energy_meV_per_magnetic_atom": 0}, {"order": "spins opposed in half of the U–U pairs at 3.83 Å and none at 7.01 Å", "energy_meV_per_magnetic_atom": 0.7}, {"order": "spins opposed in half of the U–U pairs at 3.83 Å and all at 7.01 Å", "energy_meV_per_magnetic_atom": 0.7}, {"order": "spins opposed in all of the U–U pairs at 3.83 Å and all at 7.01 Å", "energy_meV_per_magnetic_atom": 1.4}]}, "ground_state": {"method": "r²SCAN+rVV10", "program": "dft", "energy_above_hull_meV_per_atom": 55}, "notes_on_the_results": {"notes": ["By their coarse meshes of k-points, the list's energies can be several meV off.", "The crystal's relaxation moved far from the starting structure.", "The magnetic order is undecided, since the lowest states are too close to rank with confidence. One of them has opposed spins and no net moment, and the values are for another.", "No state is clearly lower than this one, of those found from 19 collinear starts. The list's distances and energies, per U, are from rougher runs with fewer k-points, on the structure relaxed from parallel spins. With the full k-points, and relaxed only where that promised a gain, the best other state lies 0.2 meV per U lower. That is so slight that parallel spins are shown by convention. In the rougher runs, an opposed order at +1.4 meV per U has a gap in r²SCAN+rVV10 that is 0.12 eV wider than parallel spins'. The list leaves out further states, from +1.6 up."]}}